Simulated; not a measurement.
{"formula": "HfNb2C2", "space_group": "Immm", "property": "Bader charges", "method": {"name": "r²SCAN, with Bader's analysis of the density", "program": "our DFT code", "known_error": "In our tests on over 100 crystals, our DFT code's and VASP's mean charges of an element differed by 0.01 e in the median, and by about 0.3 e at most, in perchlorates, where our DFT code's match a calculation with all the electrons."}, "notes": ["A Bader charge is not an oxidation state: in a salt it's usually smaller, and in an alloy it also counts how the atoms share the space.", "Our own script averages the atoms' charges, and gives any maximum of the density on a bond between two like atoms of a non-metal or metalloid to those atoms.", "Electrons between the atoms, as in an electride, count as an atom's unless the density has a maximum there.", "The values leave out spin–orbit coupling."], "structure": {"cell": {"a": 3.224, "b": 4.368, "c": 9.864}, "sites": [["Hf", "2a", 0, 0, 0], ["Nb", "4i", 0, 0, 0.3148], ["C", "4j", 0.5, 0, 0.1655]], "relaxed_in": "r²SCAN", "starting_structure": "a calculated one from the Alexandria database"}, "values": {"mean_charges_e": {"Hf": 1.66, "Nb": 1.23, "C": -2.06}, "mean_basin_volumes_Å3": {"Hf": 14.3, "Nb": 15.0, "C": 12.6}}, "ground_state": {"method": "r²SCAN", "program": "our DFT code", "energy_above_hull_meV_per_atom": 45, "magnetic_order": "none"}, "run_times": {"this_property": ["Our DFT code, r²SCAN single point with Bader charges (5 atoms, 1,296 k-points): 13 s on 4 vCPUs (AMD EPYC)."]}}